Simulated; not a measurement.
{"series": "O, at the vacancy that N240 leaves in a stack of Si₃N₄ on the polar faces of Al₀.₂₅Ga₀.₇₅N, and in stacks of the same bonding, by the channel's share of Al", "what_changes": "the channel's share of Al", "about": "These values are gathered from the members' own records, and the series may have further members that aren't given here. A pair of members is compared in the methods that have both. The methods disagree on it if two put it in opposite orders, each by more than any stated margin, and it's otherwise too close to tell if one is within that margin. Signs are counted likewise. A percentage is null where the mean size is within the margin. Agreement between methods doesn't show that they're right.", "quantities": [{"quantity": "the binding energy against the free atoms or radicals, in eV, with the Fermi level at mid-gap in the material that each member names", "methods_and_checks": [{"for": ["0%: a vacancy of N, with GaN"], "about": "Plane-wave PAW DFT, with waves that fade out about a cutoff of 510 eV and end at 561, the one k-point (¼, ¼, ¼) and 0.01 eV of Gaussian smearing. The meta-GGA r²SCAN and the screened hybrid HSE06 each relaxed all the atoms, at a fixed lattice. The learned potential PET-MAD proposed the forms. Each defect is in its lowest held charge, and a group such as OH is whole unless a note says otherwise. A layer's band edges are calculated apart, in the same functional on a k-mesh, and lined up by the potential at its inner atoms. They are the bulk material's, and lack a thin layer's confinement, though a monolayer's are those of the lone sheet. A crystal's have r²SCAN's shift from spin–orbit coupling, which nothing else has, and a glass's lie in the tails of its bands. Against 10 measured activation energies of H₂'s reaction with dangling bonds and of the H's loss, with zero-point terms, HSE06 was 0.35 eV off on average (16% of their size). That missed our marks, but beat predicting no change between like cases. The others' mean misses were: HISS 0.36 eV (17%), r²SCAN 0.39 eV (18%). At the Si and Ge of a channel, its barriers counted from H₂ in the gas were on average 0.33 eV too low (21%), and its energies to free an H atom 0.48 eV too high (18%). Some of the measured barriers count from H₂ dissolved in the oxide, which could move that first error by 0.1 eV (6%) either way. Those are all in Si, SiGe, SiC or SiO₂, and no other material's, passivant's or step's energy was checked. r²SCAN's anharmonic X–H stretches were on average 2.6% from 12 measured ones, some of them on free surfaces. That failed our check, as it did no better between like cases than predicting no change. Against 10 measured levels of dangling bonds at Si and SiC under SiO₂, HSE06 was 0.58 eV off on average (28% of the gap). That failed our check, as it did no better between like cases than predicting no change. On Si its +1/0 levels were on average 0.31 eV too low (28%), and its 0/−1 levels 0.13 eV too high (12%). On SiC those of a C adatom over a second-layer C, which may not be the measured centre, were 2.01 eV too high (62%). On the hollow site, which was tried afterwards, its +1/0 level was 0.43 eV too low (13%), and its 0/−1 level 0.92 eV too high (28%). Against 46 measured levels of main-group defects in bulk crystals, placed in the middle of such stacks' channels, HSE06 gave a value for 43, and was 0.13 eV off on average (7% of the gap). That missed our marks, but beat predicting no change between like cases. Against 24 measured levels of transition metals placed likewise, HSE06 was 0.18 eV off on average (13% of the gap). That passed our check. Against 9 measured levels in insulators, which are less surely assigned, HSE06 gave a value for 7, and was 0.54 eV off on average (8% of the insulator's calculated gap), mostly too low. That missed our marks, but beat predicting no change between like cases. Against 36 measured valence offsets at insulators, HSE06 was 0.73 eV off on average (36% of their size), mostly too low. That missed our marks, but beat predicting no change between like cases. HSE06's isotropic hyperfine couplings were a median of 22% from 9 measured ones. That missed our marks, but beat predicting no change between like cases. For Si₃N₄ on the polar faces of GaN, the HSE06 barrier for holes from amorphous Si₃N₄ into GaN, at its (0001) face, is 0.10 eV (23%) over the median of 4 laboratories' measurements, which span 1.6 eV. For Si₃N₄ on the polar faces of GaN, the HSE06 barrier for holes from GaN into amorphous Si₃N₄, at its (000-1) face, is 0.51 eV (11% of the latter layer's calculated gap) under the median of 2 laboratories' measurements. At the nitride's K centre (a dangling bond on Si with three N behind it), HSE06 had the neutral's spin on that Si, as measured, at 6 of 6 sites, and the measured negative U at 2 of 6 sites (with no value at 1). The mean of its two levels was 1.22 eV too low (27% of the gap). This is no independent check. "}, {"for": ["25%: a vacancy of N, with Al₀.₂₅Ga₀.₇₅N"], "about": "Plane-wave PAW DFT, with waves that fade out about a cutoff of 510 eV and end at 561, the one k-point (¼, ¼, ¼) and 0.01 eV of Gaussian smearing. The meta-GGA r²SCAN and the screened hybrid HSE06 each relaxed all the atoms, at a fixed lattice. The learned potential PET-MAD proposed the forms. Each defect is in its lowest held charge, and a group such as OH is whole unless a note says otherwise. A layer's band edges are calculated apart, in the same functional on a k-mesh, and lined up by the potential at its inner atoms. They are the bulk material's, and lack a thin layer's confinement, though a monolayer's are those of the lone sheet. A crystal's have r²SCAN's shift from spin–orbit coupling, which nothing else has, and a glass's lie in the tails of its bands. Against 10 measured activation energies of H₂'s reaction with dangling bonds and of the H's loss, with zero-point terms, HSE06 was 0.35 eV off on average (16% of their size). That missed our marks, but beat predicting no change between like cases. The others' mean misses were: HISS 0.36 eV (17%), r²SCAN 0.39 eV (18%). At the Si and Ge of a channel, its barriers counted from H₂ in the gas were on average 0.33 eV too low (21%), and its energies to free an H atom 0.48 eV too high (18%). Some of the measured barriers count from H₂ dissolved in the oxide, which could move that first error by 0.1 eV (6%) either way. Those are all in Si, SiGe, SiC or SiO₂, and no other material's, passivant's or step's energy was checked. r²SCAN's anharmonic X–H stretches were on average 2.6% from 12 measured ones, some of them on free surfaces. That failed our check, as it did no better between like cases than predicting no change. Against 10 measured levels of dangling bonds at Si and SiC under SiO₂, HSE06 was 0.58 eV off on average (28% of the gap). That failed our check, as it did no better between like cases than predicting no change. On Si its +1/0 levels were on average 0.31 eV too low (28%), and its 0/−1 levels 0.13 eV too high (12%). On SiC those of a C adatom over a second-layer C, which may not be the measured centre, were 2.01 eV too high (62%). On the hollow site, which was tried afterwards, its +1/0 level was 0.43 eV too low (13%), and its 0/−1 level 0.92 eV too high (28%). Against 46 measured levels of main-group defects in bulk crystals, placed in the middle of such stacks' channels, HSE06 gave a value for 43, and was 0.13 eV off on average (7% of the gap). That missed our marks, but beat predicting no change between like cases. Against 24 measured levels of transition metals placed likewise, HSE06 was 0.18 eV off on average (13% of the gap). That passed our check. Against 9 measured levels in insulators, which are less surely assigned, HSE06 gave a value for 7, and was 0.54 eV off on average (8% of the insulator's calculated gap), mostly too low. That missed our marks, but beat predicting no change between like cases. Against 36 measured valence offsets at insulators, HSE06 was 0.73 eV off on average (36% of their size), mostly too low. That missed our marks, but beat predicting no change between like cases. HSE06's isotropic hyperfine couplings were a median of 22% from 9 measured ones. That missed our marks, but beat predicting no change between like cases. For Si₃N₄ on the polar faces of Al₀.₂₅Ga₀.₇₅N, the HSE06 barrier for holes from Al₀.₂₅Ga₀.₇₅N into amorphous Si₃N₄, at its (0001) face, is 0.83 eV (19% of the latter layer's calculated gap) under one laboratory's measurement. For Si₃N₄ on the polar faces of Al₀.₂₅Ga₀.₇₅N, the HSE06 barrier for electrons from Al₀.₂₅Ga₀.₇₅N into amorphous Si₃N₄, at its (0001) face, is 0.70 eV (94%) over one laboratory's measurement. At the nitride's K centre (a dangling bond on Si with three N behind it), HSE06 had the neutral's spin on that Si, as measured, at 6 of 6 sites, and the measured negative U at 2 of 6 sites (with no value at 1). The mean of its two levels was 1.22 eV too low (27% of the gap). This is no independent check. "}], "members": [{"member": "0%: a vacancy of N, with GaN", "note": "At mid-gap HSE06 has the charge +1 when bare, and +1 with the passivant. Bare: In charge 0 the atoms ended in different forms in HSE06 and r²SCAN, so part of their difference is one of structure. Bare: In HSE06's charge +1, 0 and −1 one of the stack's own H atoms has left its bond (N153–H154), which makes another defect. Its energy and levels include that reaction. With the passivant: In HSE06's charge +1 one of the stack's own H atoms has left its bond (N153–H154), which makes another defect. Its energy and levels include that reaction.", "HSE06": 7.68, "HISS": 7.94, "r²SCAN": 7.95}, {"member": "25%: a vacancy of N, with Al₀.₂₅Ga₀.₇₅N", "note": "At mid-gap HSE06 has the charge +1 when bare, and +1 with the passivant. Bare: In HSE06's charge +1, 0 and −1 one of the stack's own H atoms has left its bond (N155–H156), which makes another defect. Its energy and levels include that reaction. With the passivant: In HSE06's charge +1 and 0 one of the stack's own H atoms has left its bond (N153–H154), which makes another defect. Its energy and levels include that reaction.", "HSE06": 7.45, "HISS": 7.69, "r²SCAN": 7.7}], "agreement": {"margin": 0.05, "all methods": {"on_each_member's_sign": {"agree": 2, "disagree": 0}, "on_each_pair's_order": {"agree": 1, "disagree": 0}}, "HISS against HSE06": {"on_each_member's_sign": {"agree": 2, "disagree": 0}, "on_each_pair's_order": {"agree": 1, "disagree": 0}, "mean_difference": 0.25, "mean_absolute_difference_as_percent_of_the_mean_size": 3.3, "mean_absolute_difference_in_changes_between_members_as_percent_of_their_mean_size": 8.7}, "r²SCAN against HSE06": {"on_each_member's_sign": {"agree": 2, "disagree": 0}, "on_each_pair's_order": {"agree": 1, "disagree": 0}, "mean_difference": 0.26, "mean_absolute_difference_as_percent_of_the_mean_size": 3.4, "mean_absolute_difference_in_changes_between_members_as_percent_of_their_mean_size": 8.7}}}, {"quantity": "the energy that passivation takes up, in eV, with atoms exchanged with their elements and the Fermi level at mid-gap in the material that each member names", "methods_and_checks": [{"for": ["0%: a vacancy of N, with GaN"], "about": "Plane-wave PAW DFT, with waves that fade out about a cutoff of 510 eV and end at 561, the one k-point (¼, ¼, ¼) and 0.01 eV of Gaussian smearing. The meta-GGA r²SCAN and the screened hybrid HSE06 each relaxed all the atoms, at a fixed lattice. The learned potential PET-MAD proposed the forms. Each defect is in its lowest held charge, and a group such as OH is whole unless a note says otherwise. A layer's band edges are calculated apart, in the same functional on a k-mesh, and lined up by the potential at its inner atoms. They are the bulk material's, and lack a thin layer's confinement, though a monolayer's are those of the lone sheet. A crystal's have r²SCAN's shift from spin–orbit coupling, which nothing else has, and a glass's lie in the tails of its bands. Against 10 measured activation energies of H₂'s reaction with dangling bonds and of the H's loss, with zero-point terms, HSE06 was 0.35 eV off on average (16% of their size). That missed our marks, but beat predicting no change between like cases. The others' mean misses were: HISS 0.36 eV (17%), r²SCAN 0.39 eV (18%). At the Si and Ge of a channel, its barriers counted from H₂ in the gas were on average 0.33 eV too low (21%), and its energies to free an H atom 0.48 eV too high (18%). Some of the measured barriers count from H₂ dissolved in the oxide, which could move that first error by 0.1 eV (6%) either way. Those are all in Si, SiGe, SiC or SiO₂, and no other material's, passivant's or step's energy was checked. r²SCAN's anharmonic X–H stretches were on average 2.6% from 12 measured ones, some of them on free surfaces. That failed our check, as it did no better between like cases than predicting no change. Against 10 measured levels of dangling bonds at Si and SiC under SiO₂, HSE06 was 0.58 eV off on average (28% of the gap). That failed our check, as it did no better between like cases than predicting no change. On Si its +1/0 levels were on average 0.31 eV too low (28%), and its 0/−1 levels 0.13 eV too high (12%). On SiC those of a C adatom over a second-layer C, which may not be the measured centre, were 2.01 eV too high (62%). On the hollow site, which was tried afterwards, its +1/0 level was 0.43 eV too low (13%), and its 0/−1 level 0.92 eV too high (28%). Against 46 measured levels of main-group defects in bulk crystals, placed in the middle of such stacks' channels, HSE06 gave a value for 43, and was 0.13 eV off on average (7% of the gap). That missed our marks, but beat predicting no change between like cases. Against 24 measured levels of transition metals placed likewise, HSE06 was 0.18 eV off on average (13% of the gap). That passed our check. Against 9 measured levels in insulators, which are less surely assigned, HSE06 gave a value for 7, and was 0.54 eV off on average (8% of the insulator's calculated gap), mostly too low. That missed our marks, but beat predicting no change between like cases. Against 36 measured valence offsets at insulators, HSE06 was 0.73 eV off on average (36% of their size), mostly too low. That missed our marks, but beat predicting no change between like cases. HSE06's isotropic hyperfine couplings were a median of 22% from 9 measured ones. That missed our marks, but beat predicting no change between like cases. For Si₃N₄ on the polar faces of GaN, the HSE06 barrier for holes from amorphous Si₃N₄ into GaN, at its (0001) face, is 0.10 eV (23%) over the median of 4 laboratories' measurements, which span 1.6 eV. For Si₃N₄ on the polar faces of GaN, the HSE06 barrier for holes from GaN into amorphous Si₃N₄, at its (000-1) face, is 0.51 eV (11% of the latter layer's calculated gap) under the median of 2 laboratories' measurements. At the nitride's K centre (a dangling bond on Si with three N behind it), HSE06 had the neutral's spin on that Si, as measured, at 6 of 6 sites, and the measured negative U at 2 of 6 sites (with no value at 1). The mean of its two levels was 1.22 eV too low (27% of the gap). This is no independent check. "}, {"for": ["25%: a vacancy of N, with Al₀.₂₅Ga₀.₇₅N"], "about": "Plane-wave PAW DFT, with waves that fade out about a cutoff of 510 eV and end at 561, the one k-point (¼, ¼, ¼) and 0.01 eV of Gaussian smearing. The meta-GGA r²SCAN and the screened hybrid HSE06 each relaxed all the atoms, at a fixed lattice. The learned potential PET-MAD proposed the forms. Each defect is in its lowest held charge, and a group such as OH is whole unless a note says otherwise. A layer's band edges are calculated apart, in the same functional on a k-mesh, and lined up by the potential at its inner atoms. They are the bulk material's, and lack a thin layer's confinement, though a monolayer's are those of the lone sheet. A crystal's have r²SCAN's shift from spin–orbit coupling, which nothing else has, and a glass's lie in the tails of its bands. Against 10 measured activation energies of H₂'s reaction with dangling bonds and of the H's loss, with zero-point terms, HSE06 was 0.35 eV off on average (16% of their size). That missed our marks, but beat predicting no change between like cases. The others' mean misses were: HISS 0.36 eV (17%), r²SCAN 0.39 eV (18%). At the Si and Ge of a channel, its barriers counted from H₂ in the gas were on average 0.33 eV too low (21%), and its energies to free an H atom 0.48 eV too high (18%). Some of the measured barriers count from H₂ dissolved in the oxide, which could move that first error by 0.1 eV (6%) either way. Those are all in Si, SiGe, SiC or SiO₂, and no other material's, passivant's or step's energy was checked. r²SCAN's anharmonic X–H stretches were on average 2.6% from 12 measured ones, some of them on free surfaces. That failed our check, as it did no better between like cases than predicting no change. Against 10 measured levels of dangling bonds at Si and SiC under SiO₂, HSE06 was 0.58 eV off on average (28% of the gap). That failed our check, as it did no better between like cases than predicting no change. On Si its +1/0 levels were on average 0.31 eV too low (28%), and its 0/−1 levels 0.13 eV too high (12%). On SiC those of a C adatom over a second-layer C, which may not be the measured centre, were 2.01 eV too high (62%). On the hollow site, which was tried afterwards, its +1/0 level was 0.43 eV too low (13%), and its 0/−1 level 0.92 eV too high (28%). Against 46 measured levels of main-group defects in bulk crystals, placed in the middle of such stacks' channels, HSE06 gave a value for 43, and was 0.13 eV off on average (7% of the gap). That missed our marks, but beat predicting no change between like cases. Against 24 measured levels of transition metals placed likewise, HSE06 was 0.18 eV off on average (13% of the gap). That passed our check. Against 9 measured levels in insulators, which are less surely assigned, HSE06 gave a value for 7, and was 0.54 eV off on average (8% of the insulator's calculated gap), mostly too low. That missed our marks, but beat predicting no change between like cases. Against 36 measured valence offsets at insulators, HSE06 was 0.73 eV off on average (36% of their size), mostly too low. That missed our marks, but beat predicting no change between like cases. HSE06's isotropic hyperfine couplings were a median of 22% from 9 measured ones. That missed our marks, but beat predicting no change between like cases. For Si₃N₄ on the polar faces of Al₀.₂₅Ga₀.₇₅N, the HSE06 barrier for holes from Al₀.₂₅Ga₀.₇₅N into amorphous Si₃N₄, at its (0001) face, is 0.83 eV (19% of the latter layer's calculated gap) under one laboratory's measurement. For Si₃N₄ on the polar faces of Al₀.₂₅Ga₀.₇₅N, the HSE06 barrier for electrons from Al₀.₂₅Ga₀.₇₅N into amorphous Si₃N₄, at its (0001) face, is 0.70 eV (94%) over one laboratory's measurement. At the nitride's K centre (a dangling bond on Si with three N behind it), HSE06 had the neutral's spin on that Si, as measured, at 6 of 6 sites, and the measured negative U at 2 of 6 sites (with no value at 1). The mean of its two levels was 1.22 eV too low (27% of the gap). This is no independent check. "}], "members": [{"member": "0%: a vacancy of N, with GaN", "note": "At mid-gap HSE06 has the charge +1 when bare, and +1 with the passivant. Bare: In charge 0 the atoms ended in different forms in HSE06 and r²SCAN, so part of their difference is one of structure. Bare: In HSE06's charge +1, 0 and −1 one of the stack's own H atoms has left its bond (N153–H154), which makes another defect. Its energy and levels include that reaction. With the passivant: In HSE06's charge +1 one of the stack's own H atoms has left its bond (N153–H154), which makes another defect. Its energy and levels include that reaction.", "HSE06": -4.97, "HISS": -5.41, "r²SCAN": -5.12}, {"member": "25%: a vacancy of N, with Al₀.₂₅Ga₀.₇₅N", "note": "At mid-gap HSE06 has the charge +1 when bare, and +1 with the passivant. Bare: In HSE06's charge +1, 0 and −1 one of the stack's own H atoms has left its bond (N155–H156), which makes another defect. Its energy and levels include that reaction. With the passivant: In HSE06's charge +1 and 0 one of the stack's own H atoms has left its bond (N153–H154), which makes another defect. Its energy and levels include that reaction.", "HSE06": -4.74, "HISS": -5.16, "r²SCAN": -4.88}], "agreement": {"margin": 0.05, "all methods": {"on_each_member's_sign": {"agree": 2, "disagree": 0}, "on_each_pair's_order": {"agree": 1, "disagree": 0}}, "HISS against HSE06": {"on_each_member's_sign": {"agree": 2, "disagree": 0}, "on_each_pair's_order": {"agree": 1, "disagree": 0}, "mean_difference": -0.43, "mean_absolute_difference_as_percent_of_the_mean_size": 8.9, "mean_absolute_difference_in_changes_between_members_as_percent_of_their_mean_size": 8.7}, "r²SCAN against HSE06": {"on_each_member's_sign": {"agree": 2, "disagree": 0}, "on_each_pair's_order": {"agree": 1, "disagree": 0}, "mean_difference": -0.145, "mean_absolute_difference_as_percent_of_the_mean_size": 3.0, "mean_absolute_difference_in_changes_between_members_as_percent_of_their_mean_size": 4.3}}}, {"quantity": "the level +1/0 with the passivant, in eV over the valence edge of the material that each member names", "methods_and_checks": [{"for": ["0%: a vacancy of N, with GaN"], "about": "Plane-wave PAW DFT, with waves that fade out about a cutoff of 510 eV and end at 561, the one k-point (¼, ¼, ¼) and 0.01 eV of Gaussian smearing. The meta-GGA r²SCAN and the screened hybrid HSE06 each relaxed all the atoms, at a fixed lattice. The learned potential PET-MAD proposed the forms. Each defect is in its lowest held charge, and a group such as OH is whole unless a note says otherwise. A layer's band edges are calculated apart, in the same functional on a k-mesh, and lined up by the potential at its inner atoms. They are the bulk material's, and lack a thin layer's confinement, though a monolayer's are those of the lone sheet. A crystal's have r²SCAN's shift from spin–orbit coupling, which nothing else has, and a glass's lie in the tails of its bands. Against 10 measured activation energies of H₂'s reaction with dangling bonds and of the H's loss, with zero-point terms, HSE06 was 0.35 eV off on average (16% of their size). That missed our marks, but beat predicting no change between like cases. The others' mean misses were: HISS 0.36 eV (17%), r²SCAN 0.39 eV (18%). At the Si and Ge of a channel, its barriers counted from H₂ in the gas were on average 0.33 eV too low (21%), and its energies to free an H atom 0.48 eV too high (18%). Some of the measured barriers count from H₂ dissolved in the oxide, which could move that first error by 0.1 eV (6%) either way. Those are all in Si, SiGe, SiC or SiO₂, and no other material's, passivant's or step's energy was checked. r²SCAN's anharmonic X–H stretches were on average 2.6% from 12 measured ones, some of them on free surfaces. That failed our check, as it did no better between like cases than predicting no change. Against 10 measured levels of dangling bonds at Si and SiC under SiO₂, HSE06 was 0.58 eV off on average (28% of the gap). That failed our check, as it did no better between like cases than predicting no change. On Si its +1/0 levels were on average 0.31 eV too low (28%), and its 0/−1 levels 0.13 eV too high (12%). On SiC those of a C adatom over a second-layer C, which may not be the measured centre, were 2.01 eV too high (62%). On the hollow site, which was tried afterwards, its +1/0 level was 0.43 eV too low (13%), and its 0/−1 level 0.92 eV too high (28%). Against 46 measured levels of main-group defects in bulk crystals, placed in the middle of such stacks' channels, HSE06 gave a value for 43, and was 0.13 eV off on average (7% of the gap). That missed our marks, but beat predicting no change between like cases. Against 24 measured levels of transition metals placed likewise, HSE06 was 0.18 eV off on average (13% of the gap). That passed our check. Against 9 measured levels in insulators, which are less surely assigned, HSE06 gave a value for 7, and was 0.54 eV off on average (8% of the insulator's calculated gap), mostly too low. That missed our marks, but beat predicting no change between like cases. Against 36 measured valence offsets at insulators, HSE06 was 0.73 eV off on average (36% of their size), mostly too low. That missed our marks, but beat predicting no change between like cases. HSE06's isotropic hyperfine couplings were a median of 22% from 9 measured ones. That missed our marks, but beat predicting no change between like cases. For Si₃N₄ on the polar faces of GaN, the HSE06 barrier for holes from amorphous Si₃N₄ into GaN, at its (0001) face, is 0.10 eV (23%) over the median of 4 laboratories' measurements, which span 1.6 eV. For Si₃N₄ on the polar faces of GaN, the HSE06 barrier for holes from GaN into amorphous Si₃N₄, at its (000-1) face, is 0.51 eV (11% of the latter layer's calculated gap) under the median of 2 laboratories' measurements. At the nitride's K centre (a dangling bond on Si with three N behind it), HSE06 had the neutral's spin on that Si, as measured, at 6 of 6 sites, and the measured negative U at 2 of 6 sites (with no value at 1). The mean of its two levels was 1.22 eV too low (27% of the gap). This is no independent check. "}, {"for": ["25%: a vacancy of N, with Al₀.₂₅Ga₀.₇₅N"], "about": "Plane-wave PAW DFT, with waves that fade out about a cutoff of 510 eV and end at 561, the one k-point (¼, ¼, ¼) and 0.01 eV of Gaussian smearing. The meta-GGA r²SCAN and the screened hybrid HSE06 each relaxed all the atoms, at a fixed lattice. The learned potential PET-MAD proposed the forms. Each defect is in its lowest held charge, and a group such as OH is whole unless a note says otherwise. A layer's band edges are calculated apart, in the same functional on a k-mesh, and lined up by the potential at its inner atoms. They are the bulk material's, and lack a thin layer's confinement, though a monolayer's are those of the lone sheet. A crystal's have r²SCAN's shift from spin–orbit coupling, which nothing else has, and a glass's lie in the tails of its bands. Against 10 measured activation energies of H₂'s reaction with dangling bonds and of the H's loss, with zero-point terms, HSE06 was 0.35 eV off on average (16% of their size). That missed our marks, but beat predicting no change between like cases. The others' mean misses were: HISS 0.36 eV (17%), r²SCAN 0.39 eV (18%). At the Si and Ge of a channel, its barriers counted from H₂ in the gas were on average 0.33 eV too low (21%), and its energies to free an H atom 0.48 eV too high (18%). Some of the measured barriers count from H₂ dissolved in the oxide, which could move that first error by 0.1 eV (6%) either way. Those are all in Si, SiGe, SiC or SiO₂, and no other material's, passivant's or step's energy was checked. r²SCAN's anharmonic X–H stretches were on average 2.6% from 12 measured ones, some of them on free surfaces. That failed our check, as it did no better between like cases than predicting no change. Against 10 measured levels of dangling bonds at Si and SiC under SiO₂, HSE06 was 0.58 eV off on average (28% of the gap). That failed our check, as it did no better between like cases than predicting no change. On Si its +1/0 levels were on average 0.31 eV too low (28%), and its 0/−1 levels 0.13 eV too high (12%). On SiC those of a C adatom over a second-layer C, which may not be the measured centre, were 2.01 eV too high (62%). On the hollow site, which was tried afterwards, its +1/0 level was 0.43 eV too low (13%), and its 0/−1 level 0.92 eV too high (28%). Against 46 measured levels of main-group defects in bulk crystals, placed in the middle of such stacks' channels, HSE06 gave a value for 43, and was 0.13 eV off on average (7% of the gap). That missed our marks, but beat predicting no change between like cases. Against 24 measured levels of transition metals placed likewise, HSE06 was 0.18 eV off on average (13% of the gap). That passed our check. Against 9 measured levels in insulators, which are less surely assigned, HSE06 gave a value for 7, and was 0.54 eV off on average (8% of the insulator's calculated gap), mostly too low. That missed our marks, but beat predicting no change between like cases. Against 36 measured valence offsets at insulators, HSE06 was 0.73 eV off on average (36% of their size), mostly too low. That missed our marks, but beat predicting no change between like cases. HSE06's isotropic hyperfine couplings were a median of 22% from 9 measured ones. That missed our marks, but beat predicting no change between like cases. For Si₃N₄ on the polar faces of Al₀.₂₅Ga₀.₇₅N, the HSE06 barrier for holes from Al₀.₂₅Ga₀.₇₅N into amorphous Si₃N₄, at its (0001) face, is 0.83 eV (19% of the latter layer's calculated gap) under one laboratory's measurement. For Si₃N₄ on the polar faces of Al₀.₂₅Ga₀.₇₅N, the HSE06 barrier for electrons from Al₀.₂₅Ga₀.₇₅N into amorphous Si₃N₄, at its (0001) face, is 0.70 eV (94%) over one laboratory's measurement. At the nitride's K centre (a dangling bond on Si with three N behind it), HSE06 had the neutral's spin on that Si, as measured, at 6 of 6 sites, and the measured negative U at 2 of 6 sites (with no value at 1). The mean of its two levels was 1.22 eV too low (27% of the gap). This is no independent check. "}], "members": [{"member": "0%: a vacancy of N, with GaN", "note": "In HSE06 these two charges are never the lowest together. Bare: In charge 0 the atoms ended in different forms in HSE06 and r²SCAN, so part of their difference is one of structure. Bare: In HSE06's charge +1, 0 and −1 one of the stack's own H atoms has left its bond (N153–H154), which makes another defect. Its energy and levels include that reaction. With the passivant: In HSE06's charge +1 one of the stack's own H atoms has left its bond (N153–H154), which makes another defect. Its energy and levels include that reaction.", "HSE06": 3.17, "HISS": 3.6, "TASK": 2.7, "r²SCAN": 2.5}, {"member": "25%: a vacancy of N, with Al₀.₂₅Ga₀.₇₅N", "note": "In HSE06 these two charges are never the lowest together. Bare: In HSE06's charge +1, 0 and −1 one of the stack's own H atoms has left its bond (N155–H156), which makes another defect. Its energy and levels include that reaction. With the passivant: In HSE06's charge +1 and 0 one of the stack's own H atoms has left its bond (N153–H154), which makes another defect. Its energy and levels include that reaction.", "HSE06": 3.45, "HISS": 3.94, "TASK": 3.07, "r²SCAN": 2.78}], "agreement": {"margin": 0.05, "HISS against HSE06": {"on_each_member's_sign": {"agree": 2, "disagree": 0}, "on_each_pair's_order": {"agree": 1, "disagree": 0}, "mean_difference": 0.46, "mean_absolute_difference_as_percent_of_the_mean_size": 13.9, "mean_absolute_difference_in_changes_between_members_as_percent_of_their_mean_size": 21.4}, "TASK against HSE06": {"on_each_member's_sign": {"agree": 2, "disagree": 0}, "on_each_pair's_order": {"agree": 1, "disagree": 0}, "mean_difference": -0.425, "mean_absolute_difference_as_percent_of_the_mean_size": 12.8, "mean_absolute_difference_in_changes_between_members_as_percent_of_their_mean_size": 32.1}, "r²SCAN against HSE06": {"on_each_member's_sign": {"agree": 2, "disagree": 0}, "on_each_pair's_order": {"agree": 1, "disagree": 0}, "mean_difference": -0.67, "mean_absolute_difference_as_percent_of_the_mean_size": 20.2, "mean_absolute_difference_in_changes_between_members_as_percent_of_their_mean_size": 0.0}}}, {"quantity": "the level +1/−1 with the passivant, in eV over the valence edge of the material that each member names", "methods_and_checks": [{"for": ["0%: a vacancy of N, with GaN"], "about": "Plane-wave PAW DFT, with waves that fade out about a cutoff of 510 eV and end at 561, the one k-point (¼, ¼, ¼) and 0.01 eV of Gaussian smearing. The meta-GGA r²SCAN and the screened hybrid HSE06 each relaxed all the atoms, at a fixed lattice. The learned potential PET-MAD proposed the forms. Each defect is in its lowest held charge, and a group such as OH is whole unless a note says otherwise. A layer's band edges are calculated apart, in the same functional on a k-mesh, and lined up by the potential at its inner atoms. They are the bulk material's, and lack a thin layer's confinement, though a monolayer's are those of the lone sheet. A crystal's have r²SCAN's shift from spin–orbit coupling, which nothing else has, and a glass's lie in the tails of its bands. Against 10 measured activation energies of H₂'s reaction with dangling bonds and of the H's loss, with zero-point terms, HSE06 was 0.35 eV off on average (16% of their size). That missed our marks, but beat predicting no change between like cases. The others' mean misses were: HISS 0.36 eV (17%), r²SCAN 0.39 eV (18%). At the Si and Ge of a channel, its barriers counted from H₂ in the gas were on average 0.33 eV too low (21%), and its energies to free an H atom 0.48 eV too high (18%). Some of the measured barriers count from H₂ dissolved in the oxide, which could move that first error by 0.1 eV (6%) either way. Those are all in Si, SiGe, SiC or SiO₂, and no other material's, passivant's or step's energy was checked. r²SCAN's anharmonic X–H stretches were on average 2.6% from 12 measured ones, some of them on free surfaces. That failed our check, as it did no better between like cases than predicting no change. Against 10 measured levels of dangling bonds at Si and SiC under SiO₂, HSE06 was 0.58 eV off on average (28% of the gap). That failed our check, as it did no better between like cases than predicting no change. On Si its +1/0 levels were on average 0.31 eV too low (28%), and its 0/−1 levels 0.13 eV too high (12%). On SiC those of a C adatom over a second-layer C, which may not be the measured centre, were 2.01 eV too high (62%). On the hollow site, which was tried afterwards, its +1/0 level was 0.43 eV too low (13%), and its 0/−1 level 0.92 eV too high (28%). Against 46 measured levels of main-group defects in bulk crystals, placed in the middle of such stacks' channels, HSE06 gave a value for 43, and was 0.13 eV off on average (7% of the gap). That missed our marks, but beat predicting no change between like cases. Against 24 measured levels of transition metals placed likewise, HSE06 was 0.18 eV off on average (13% of the gap). That passed our check. Against 9 measured levels in insulators, which are less surely assigned, HSE06 gave a value for 7, and was 0.54 eV off on average (8% of the insulator's calculated gap), mostly too low. That missed our marks, but beat predicting no change between like cases. Against 36 measured valence offsets at insulators, HSE06 was 0.73 eV off on average (36% of their size), mostly too low. That missed our marks, but beat predicting no change between like cases. HSE06's isotropic hyperfine couplings were a median of 22% from 9 measured ones. That missed our marks, but beat predicting no change between like cases. For Si₃N₄ on the polar faces of GaN, the HSE06 barrier for holes from amorphous Si₃N₄ into GaN, at its (0001) face, is 0.10 eV (23%) over the median of 4 laboratories' measurements, which span 1.6 eV. For Si₃N₄ on the polar faces of GaN, the HSE06 barrier for holes from GaN into amorphous Si₃N₄, at its (000-1) face, is 0.51 eV (11% of the latter layer's calculated gap) under the median of 2 laboratories' measurements. At the nitride's K centre (a dangling bond on Si with three N behind it), HSE06 had the neutral's spin on that Si, as measured, at 6 of 6 sites, and the measured negative U at 2 of 6 sites (with no value at 1). The mean of its two levels was 1.22 eV too low (27% of the gap). This is no independent check. "}, {"for": ["25%: a vacancy of N, with Al₀.₂₅Ga₀.₇₅N"], "about": "Plane-wave PAW DFT, with waves that fade out about a cutoff of 510 eV and end at 561, the one k-point (¼, ¼, ¼) and 0.01 eV of Gaussian smearing. The meta-GGA r²SCAN and the screened hybrid HSE06 each relaxed all the atoms, at a fixed lattice. The learned potential PET-MAD proposed the forms. Each defect is in its lowest held charge, and a group such as OH is whole unless a note says otherwise. A layer's band edges are calculated apart, in the same functional on a k-mesh, and lined up by the potential at its inner atoms. They are the bulk material's, and lack a thin layer's confinement, though a monolayer's are those of the lone sheet. A crystal's have r²SCAN's shift from spin–orbit coupling, which nothing else has, and a glass's lie in the tails of its bands. Against 10 measured activation energies of H₂'s reaction with dangling bonds and of the H's loss, with zero-point terms, HSE06 was 0.35 eV off on average (16% of their size). That missed our marks, but beat predicting no change between like cases. The others' mean misses were: HISS 0.36 eV (17%), r²SCAN 0.39 eV (18%). At the Si and Ge of a channel, its barriers counted from H₂ in the gas were on average 0.33 eV too low (21%), and its energies to free an H atom 0.48 eV too high (18%). Some of the measured barriers count from H₂ dissolved in the oxide, which could move that first error by 0.1 eV (6%) either way. Those are all in Si, SiGe, SiC or SiO₂, and no other material's, passivant's or step's energy was checked. r²SCAN's anharmonic X–H stretches were on average 2.6% from 12 measured ones, some of them on free surfaces. That failed our check, as it did no better between like cases than predicting no change. Against 10 measured levels of dangling bonds at Si and SiC under SiO₂, HSE06 was 0.58 eV off on average (28% of the gap). That failed our check, as it did no better between like cases than predicting no change. On Si its +1/0 levels were on average 0.31 eV too low (28%), and its 0/−1 levels 0.13 eV too high (12%). On SiC those of a C adatom over a second-layer C, which may not be the measured centre, were 2.01 eV too high (62%). On the hollow site, which was tried afterwards, its +1/0 level was 0.43 eV too low (13%), and its 0/−1 level 0.92 eV too high (28%). Against 46 measured levels of main-group defects in bulk crystals, placed in the middle of such stacks' channels, HSE06 gave a value for 43, and was 0.13 eV off on average (7% of the gap). That missed our marks, but beat predicting no change between like cases. Against 24 measured levels of transition metals placed likewise, HSE06 was 0.18 eV off on average (13% of the gap). That passed our check. Against 9 measured levels in insulators, which are less surely assigned, HSE06 gave a value for 7, and was 0.54 eV off on average (8% of the insulator's calculated gap), mostly too low. That missed our marks, but beat predicting no change between like cases. Against 36 measured valence offsets at insulators, HSE06 was 0.73 eV off on average (36% of their size), mostly too low. That missed our marks, but beat predicting no change between like cases. HSE06's isotropic hyperfine couplings were a median of 22% from 9 measured ones. That missed our marks, but beat predicting no change between like cases. For Si₃N₄ on the polar faces of Al₀.₂₅Ga₀.₇₅N, the HSE06 barrier for holes from Al₀.₂₅Ga₀.₇₅N into amorphous Si₃N₄, at its (0001) face, is 0.83 eV (19% of the latter layer's calculated gap) under one laboratory's measurement. For Si₃N₄ on the polar faces of Al₀.₂₅Ga₀.₇₅N, the HSE06 barrier for electrons from Al₀.₂₅Ga₀.₇₅N into amorphous Si₃N₄, at its (0001) face, is 0.70 eV (94%) over one laboratory's measurement. At the nitride's K centre (a dangling bond on Si with three N behind it), HSE06 had the neutral's spin on that Si, as measured, at 6 of 6 sites, and the measured negative U at 2 of 6 sites (with no value at 1). The mean of its two levels was 1.22 eV too low (27% of the gap). This is no independent check. "}], "members": [{"member": "0%: a vacancy of N, with GaN", "note": "Bare: In charge 0 the atoms ended in different forms in HSE06 and r²SCAN, so part of their difference is one of structure. Bare: In HSE06's charge +1, 0 and −1 one of the stack's own H atoms has left its bond (N153–H154), which makes another defect. Its energy and levels include that reaction. With the passivant: In HSE06's charge +1 one of the stack's own H atoms has left its bond (N153–H154), which makes another defect. Its energy and levels include that reaction.", "HSE06": 2.62, "HISS": 3.12, "TASK": 2.2, "r²SCAN": 1.97}, {"member": "25%: a vacancy of N, with Al₀.₂₅Ga₀.₇₅N", "note": "Bare: In HSE06's charge +1, 0 and −1 one of the stack's own H atoms has left its bond (N155–H156), which makes another defect. Its energy and levels include that reaction. With the passivant: In HSE06's charge +1 and 0 one of the stack's own H atoms has left its bond (N153–H154), which makes another defect. Its energy and levels include that reaction.", "HSE06": 2.87, "HISS": 3.38, "TASK": 2.45, "r²SCAN": 2.22}], "agreement": {"margin": 0.05, "HISS against HSE06": {"on_each_member's_sign": {"agree": 2, "disagree": 0}, "on_each_pair's_order": {"agree": 1, "disagree": 0}, "mean_difference": 0.505, "mean_absolute_difference_as_percent_of_the_mean_size": 18.4, "mean_absolute_difference_in_changes_between_members_as_percent_of_their_mean_size": 4.0}, "TASK against HSE06": {"on_each_member's_sign": {"agree": 2, "disagree": 0}, "on_each_pair's_order": {"agree": 1, "disagree": 0}, "mean_difference": -0.42, "mean_absolute_difference_as_percent_of_the_mean_size": 15.3, "mean_absolute_difference_in_changes_between_members_as_percent_of_their_mean_size": 0.0}, "r²SCAN against HSE06": {"on_each_member's_sign": {"agree": 2, "disagree": 0}, "on_each_pair's_order": {"agree": 1, "disagree": 0}, "mean_difference": -0.65, "mean_absolute_difference_as_percent_of_the_mean_size": 23.7, "mean_absolute_difference_in_changes_between_members_as_percent_of_their_mean_size": 0.0}}}, {"quantity": "the level 0/−1 with the passivant, in eV over the valence edge of the material that each member names", "methods_and_checks": [{"for": ["0%: a vacancy of N, with GaN"], "about": "Plane-wave PAW DFT, with waves that fade out about a cutoff of 510 eV and end at 561, the one k-point (¼, ¼, ¼) and 0.01 eV of Gaussian smearing. The meta-GGA r²SCAN and the screened hybrid HSE06 each relaxed all the atoms, at a fixed lattice. The learned potential PET-MAD proposed the forms. Each defect is in its lowest held charge, and a group such as OH is whole unless a note says otherwise. A layer's band edges are calculated apart, in the same functional on a k-mesh, and lined up by the potential at its inner atoms. They are the bulk material's, and lack a thin layer's confinement, though a monolayer's are those of the lone sheet. A crystal's have r²SCAN's shift from spin–orbit coupling, which nothing else has, and a glass's lie in the tails of its bands. Against 10 measured activation energies of H₂'s reaction with dangling bonds and of the H's loss, with zero-point terms, HSE06 was 0.35 eV off on average (16% of their size). That missed our marks, but beat predicting no change between like cases. The others' mean misses were: HISS 0.36 eV (17%), r²SCAN 0.39 eV (18%). At the Si and Ge of a channel, its barriers counted from H₂ in the gas were on average 0.33 eV too low (21%), and its energies to free an H atom 0.48 eV too high (18%). Some of the measured barriers count from H₂ dissolved in the oxide, which could move that first error by 0.1 eV (6%) either way. Those are all in Si, SiGe, SiC or SiO₂, and no other material's, passivant's or step's energy was checked. r²SCAN's anharmonic X–H stretches were on average 2.6% from 12 measured ones, some of them on free surfaces. That failed our check, as it did no better between like cases than predicting no change. Against 10 measured levels of dangling bonds at Si and SiC under SiO₂, HSE06 was 0.58 eV off on average (28% of the gap). That failed our check, as it did no better between like cases than predicting no change. On Si its +1/0 levels were on average 0.31 eV too low (28%), and its 0/−1 levels 0.13 eV too high (12%). On SiC those of a C adatom over a second-layer C, which may not be the measured centre, were 2.01 eV too high (62%). On the hollow site, which was tried afterwards, its +1/0 level was 0.43 eV too low (13%), and its 0/−1 level 0.92 eV too high (28%). Against 46 measured levels of main-group defects in bulk crystals, placed in the middle of such stacks' channels, HSE06 gave a value for 43, and was 0.13 eV off on average (7% of the gap). That missed our marks, but beat predicting no change between like cases. Against 24 measured levels of transition metals placed likewise, HSE06 was 0.18 eV off on average (13% of the gap). That passed our check. Against 9 measured levels in insulators, which are less surely assigned, HSE06 gave a value for 7, and was 0.54 eV off on average (8% of the insulator's calculated gap), mostly too low. That missed our marks, but beat predicting no change between like cases. Against 36 measured valence offsets at insulators, HSE06 was 0.73 eV off on average (36% of their size), mostly too low. That missed our marks, but beat predicting no change between like cases. HSE06's isotropic hyperfine couplings were a median of 22% from 9 measured ones. That missed our marks, but beat predicting no change between like cases. For Si₃N₄ on the polar faces of GaN, the HSE06 barrier for holes from amorphous Si₃N₄ into GaN, at its (0001) face, is 0.10 eV (23%) over the median of 4 laboratories' measurements, which span 1.6 eV. For Si₃N₄ on the polar faces of GaN, the HSE06 barrier for holes from GaN into amorphous Si₃N₄, at its (000-1) face, is 0.51 eV (11% of the latter layer's calculated gap) under the median of 2 laboratories' measurements. At the nitride's K centre (a dangling bond on Si with three N behind it), HSE06 had the neutral's spin on that Si, as measured, at 6 of 6 sites, and the measured negative U at 2 of 6 sites (with no value at 1). The mean of its two levels was 1.22 eV too low (27% of the gap). This is no independent check. "}, {"for": ["25%: a vacancy of N, with Al₀.₂₅Ga₀.₇₅N"], "about": "Plane-wave PAW DFT, with waves that fade out about a cutoff of 510 eV and end at 561, the one k-point (¼, ¼, ¼) and 0.01 eV of Gaussian smearing. The meta-GGA r²SCAN and the screened hybrid HSE06 each relaxed all the atoms, at a fixed lattice. The learned potential PET-MAD proposed the forms. Each defect is in its lowest held charge, and a group such as OH is whole unless a note says otherwise. A layer's band edges are calculated apart, in the same functional on a k-mesh, and lined up by the potential at its inner atoms. They are the bulk material's, and lack a thin layer's confinement, though a monolayer's are those of the lone sheet. A crystal's have r²SCAN's shift from spin–orbit coupling, which nothing else has, and a glass's lie in the tails of its bands. Against 10 measured activation energies of H₂'s reaction with dangling bonds and of the H's loss, with zero-point terms, HSE06 was 0.35 eV off on average (16% of their size). That missed our marks, but beat predicting no change between like cases. The others' mean misses were: HISS 0.36 eV (17%), r²SCAN 0.39 eV (18%). At the Si and Ge of a channel, its barriers counted from H₂ in the gas were on average 0.33 eV too low (21%), and its energies to free an H atom 0.48 eV too high (18%). Some of the measured barriers count from H₂ dissolved in the oxide, which could move that first error by 0.1 eV (6%) either way. Those are all in Si, SiGe, SiC or SiO₂, and no other material's, passivant's or step's energy was checked. r²SCAN's anharmonic X–H stretches were on average 2.6% from 12 measured ones, some of them on free surfaces. That failed our check, as it did no better between like cases than predicting no change. Against 10 measured levels of dangling bonds at Si and SiC under SiO₂, HSE06 was 0.58 eV off on average (28% of the gap). That failed our check, as it did no better between like cases than predicting no change. On Si its +1/0 levels were on average 0.31 eV too low (28%), and its 0/−1 levels 0.13 eV too high (12%). On SiC those of a C adatom over a second-layer C, which may not be the measured centre, were 2.01 eV too high (62%). On the hollow site, which was tried afterwards, its +1/0 level was 0.43 eV too low (13%), and its 0/−1 level 0.92 eV too high (28%). Against 46 measured levels of main-group defects in bulk crystals, placed in the middle of such stacks' channels, HSE06 gave a value for 43, and was 0.13 eV off on average (7% of the gap). That missed our marks, but beat predicting no change between like cases. Against 24 measured levels of transition metals placed likewise, HSE06 was 0.18 eV off on average (13% of the gap). That passed our check. Against 9 measured levels in insulators, which are less surely assigned, HSE06 gave a value for 7, and was 0.54 eV off on average (8% of the insulator's calculated gap), mostly too low. That missed our marks, but beat predicting no change between like cases. Against 36 measured valence offsets at insulators, HSE06 was 0.73 eV off on average (36% of their size), mostly too low. That missed our marks, but beat predicting no change between like cases. HSE06's isotropic hyperfine couplings were a median of 22% from 9 measured ones. That missed our marks, but beat predicting no change between like cases. For Si₃N₄ on the polar faces of Al₀.₂₅Ga₀.₇₅N, the HSE06 barrier for holes from Al₀.₂₅Ga₀.₇₅N into amorphous Si₃N₄, at its (0001) face, is 0.83 eV (19% of the latter layer's calculated gap) under one laboratory's measurement. For Si₃N₄ on the polar faces of Al₀.₂₅Ga₀.₇₅N, the HSE06 barrier for electrons from Al₀.₂₅Ga₀.₇₅N into amorphous Si₃N₄, at its (0001) face, is 0.70 eV (94%) over one laboratory's measurement. At the nitride's K centre (a dangling bond on Si with three N behind it), HSE06 had the neutral's spin on that Si, as measured, at 6 of 6 sites, and the measured negative U at 2 of 6 sites (with no value at 1). The mean of its two levels was 1.22 eV too low (27% of the gap). This is no independent check. "}], "members": [{"member": "0%: a vacancy of N, with GaN", "note": "In HSE06 these two charges are never the lowest together. Bare: In charge 0 the atoms ended in different forms in HSE06 and r²SCAN, so part of their difference is one of structure. Bare: In HSE06's charge +1, 0 and −1 one of the stack's own H atoms has left its bond (N153–H154), which makes another defect. Its energy and levels include that reaction. With the passivant: In HSE06's charge +1 one of the stack's own H atoms has left its bond (N153–H154), which makes another defect. Its energy and levels include that reaction.", "HSE06": 2.07, "HISS": 2.64, "TASK": 1.69, "r²SCAN": 1.43}, {"member": "25%: a vacancy of N, with Al₀.₂₅Ga₀.₇₅N", "note": "In HSE06 these two charges are never the lowest together. Bare: In HSE06's charge +1, 0 and −1 one of the stack's own H atoms has left its bond (N155–H156), which makes another defect. Its energy and levels include that reaction. With the passivant: In HSE06's charge +1 and 0 one of the stack's own H atoms has left its bond (N153–H154), which makes another defect. Its energy and levels include that reaction.", "HSE06": 2.29, "HISS": 2.83, "TASK": 1.82, "r²SCAN": 1.65}], "agreement": {"margin": 0.05, "HISS against HSE06": {"on_each_member's_sign": {"agree": 2, "disagree": 0}, "on_each_pair's_order": {"agree": 1, "disagree": 0}, "mean_difference": 0.555, "mean_absolute_difference_as_percent_of_the_mean_size": 25.5, "mean_absolute_difference_in_changes_between_members_as_percent_of_their_mean_size": 13.6}, "TASK against HSE06": {"on_each_member's_sign": {"agree": 2, "disagree": 0}, "on_each_pair's_order": {"agree": 1, "disagree": 0}, "mean_difference": -0.425, "mean_absolute_difference_as_percent_of_the_mean_size": 19.5, "mean_absolute_difference_in_changes_between_members_as_percent_of_their_mean_size": 40.9}, "r²SCAN against HSE06": {"on_each_member's_sign": {"agree": 2, "disagree": 0}, "on_each_pair's_order": {"agree": 1, "disagree": 0}, "mean_difference": -0.64, "mean_absolute_difference_as_percent_of_the_mean_size": 29.4, "mean_absolute_difference_in_changes_between_members_as_percent_of_their_mean_size": 0.0}}}]}